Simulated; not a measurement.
{"formula": "Al2CO", "space_group": "R-3m", "property": "quasiparticle band gap", "method": {"name": "G₀W₀ from r²SCAN, without phonons or spin–orbit coupling", "program": "dft", "known_error": "In our tests on 25 oxides such as SnO₂, CaO and LaAlO₃, G₀W₀ from r²SCAN missed 12 measured band gaps by 0.4 eV on average, either way, and lay 0.3 above 13 edges of absorption."}, "notes": ["Excitons absorb light below this gap: by some tens of meV in a covalent semiconductor, by up to several tenths of an eV in an oxide, and by 1 to 4 eV where molecular ions or separate groups, such as NO₂⁻ or VO₄³⁻, hold them.", "The DFT code gives the quasiparticle levels, and our own scripts extrapolate them in plane waves and k-points and interpolate them onto a denser mesh of k-points.", "Coordinates of k are in the reciprocal axes of the conventional cell."], "caution": "Some of these results are doubtful; see the notes after them.", "values": {"band_gap_eV": 2.3, "gap_type": "direct, or nearly so", "valence_top_at": "Γ", "conduction_bottom_at": "Γ", "least_direct_gap_eV": 2.3, "numerical_error_eV": 0.06, "quasiparticle_weight_at_valence_top": 0.79, "quasiparticle_weight_at_conduction_bottom": 0.83, "gap_between_the_same_states_in_r²SCAN_eV": 1.22, "gap_between_the_same_states_with_bare_exchange_eV": 7.9}, "structure": {"cell": {"a": 3.063, "c": 29.256}, "sites": [["Al", "3a", 0, 0, 0], ["Al", "3b", 0, 0, 0.5], ["Al", "6c", 0, 0, 0.2374], ["C", "6c", 0, 0, 0.1225], ["O", "6c", 0, 0, 0.3019]], "relaxed_in": "r²SCAN", "starting_structure": "a calculated one from the Alexandria database"}, "ground_state": {"method": "r²SCAN", "program": "dft", "energy_above_hull_meV_per_atom": 85, "band_gap_eV": 1.21, "magnetic_order": "none"}, "notes_on_the_results": {"notes": ["Other k-points, in another valley or along a flat band, lie so near an edge in energy that whether the gap is direct is too close to tell. Taken at face value, the valence band is 0.02 eV lower at the zone-boundary point k = (0, 0, 1.5) than at Γ.", "On 196 k-points, with the screening and the empty bands cut off at 100 eV, G₀W₀'s gap is an unconverged 2.11 eV. Extrapolating the mesh, from 128 and 196 points, changes that by 0.00 eV. Extrapolating the basis, by runs with harder PAW files and cutoffs of up to 400 eV on a coarser mesh, and by a remainder that is fitted to higher cutoffs in small cells, changes it by +0.19 eV. The numerical error is about ±0.06 eV, mostly from the basis."]}, "run_times": {"this_property": ["G₀W₀@r²SCAN quasiparticle energies with their ground state, 5 runs (8 atoms): from 7 s (16 k-points, 196 bands, 100 eV screening cutoff) to 40 s (196 k-points, 196 bands, 100 eV screening cutoff) on 4 vCPUs (Intel Xeon), summing to 1.8 min.", "G₀W₀@r²SCAN quasiparticle energies with their ground state (8 atoms, 16 k-points, 1,471 bands, 400 eV screening cutoff): 12 s on 16 vCPUs (Intel Xeon).", "r²SCAN single point with band energies (8 atoms, 128 k-points, bands at 38 k-points): 6 s on 4 vCPUs (Intel Xeon).", "Together these used 11 vCPU-minutes."]}}